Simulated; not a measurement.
{"formula": "Ba2Mg6ZnGa", "space_group": "R-3m", "property": "plasma frequency and Fermi velocity", "method": {"name": "r²SCAN", "program": "The DFT code and BoltzTraP2 26.3.1", "known_error": "In our tests on 28 metals, its plasma frequencies missed the measured ones by 13% in the median and were mostly too high, most of all in the magnets Fe and FeSn, at 1.7 and 2.6 times the measured."}, "notes": ["BoltzTraP2 interpolated the bands from 580 irreducible k-points. The sums over the Fermi surface are at 300 K, without spin–orbit coupling. The plasma frequency is Drude's, unscreened. All electrons are taken to have one mean free path λ, which isn't calculated. Correlations that make electrons heavier are left out."], "structure": {"cell": {"a": 7.264, "c": 18.84}, "sites": [["Ba", "6c", 0, 0, 0.2101], ["Mg", "18h", 0.1391, 0.8609, 0.6152], ["Zn", "3a", 0, 0, 0], ["Ga", "3b", 0, 0, 0.5]], "relaxed_in": "r²SCAN", "starting_structure": "a calculated one from the Alexandria database"}, "values": {"plasma_frequency_eV": 2.37, "rms_fermi_velocity_1e5_m_per_s": 4.15, "resistivity_times_mean_free_path_1e-16_ohm_m2": 38.9, "lowest_plasma_frequency_eV": 2.05, "highest_plasma_frequency_eV": 2.51, "resistivity_times_mean_free_path_along_best_axis_1e-16_ohm_m2": 33.8, "resistivity_times_mean_free_path_along_worst_axis_1e-16_ohm_m2": 55.5}, "ground_state": {"method": "r²SCAN", "program": "dft", "energy_above_hull_meV_per_atom": 71, "magnetic_order": "none"}, "notes_on_the_results": {"notes": ["The plasma frequency is 2.51 eV in the ab plane and 2.05 along c, with a root mean square of 2.37. On their own k-mesh, these sums have 0.36 states per eV and atom at the Fermi level.", "The resistivity times λ is 33.8 × 10⁻¹⁶ Ω m² in the ab plane and 55.5 along c, with a harmonic mean of 38.9."]}, "run_times": {"this_property": ["r²SCAN single point with band energies (10 atoms, 196 k-points, bands at 40 k-points): 22 s on 4 vCPUs (AMD EPYC).", "r²SCAN single point with band energies, 6 runs (10 atoms, 196 k-points): from 9 s (bands at 320 k-points) to 13 s (bands at 580 k-points) on 16 vCPUs, summing to 63 s.", "BoltzTraP2, band interpolation and Boltzmann transport, 4 runs (10 atoms, 5 bands): from 2 s (40 irreducible k-points) to 4 s (580 irreducible k-points) on 4 vCPUs (AMD EPYC), summing to 11 s.", "Together these used 19 vCPU-minutes."]}}